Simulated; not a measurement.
{"formula": "Ce4RhBr5", "space_group": "C2/m", "property": "electric field gradients and quadrupole couplings", "method": {"name": "r²SCAN+U (U = 1 eV on Ce)", "program": "dft", "known_error": "In our tests on 74 crystals, none a known magnet or with a U, 83 quadrupole couplings lay typically 10% from the measured ones, but small ones can be far off, and in four salts with nearly degenerate d orbitals Fe's Mössbauer splittings were mostly 1.6 to 3 times too large."}, "notes": ["The gradients are for atoms at rest. Vzz is the tensor's principal value of largest size. A coupling is the size of eQVzz/h, for the isotope's tabulated quadrupole moment Q (Stone, IAEA, INDC(NDS)-0833, 2021). A site's number counts its element's sites in the structure's order.", "Spin–orbit coupling is left out, which can move the gradients at and beside Ce. In our tests it moved some heavy elements' by next to nothing, and Bi's in Bi₂Se₃ by over half.", "The gradients are those of the magnetic state, whose order, uneven filling of the orbitals or slight distortion can give a site a gradient or an asymmetry that the structure's symmetry forbids. Where it makes a site's atoms differ, the largest is given. An NQR line leaves out the hyperfine field of that order, which would split it.", "The remaining notes are on the crystal's structure and ground state.", "r²SCAN+U can choose the wrong magnetic order, or give one to a crystal that really has none."], "caution": "Some of these results are doubtful; see the notes after them.", "structure": {"cell": {"a": 18.615, "b": 3.999, "c": 8.788, "beta": 100.17}, "sites": [["Ce", "4i", 0.1696, 0, 0.0572], ["Ce", "4i", 0.4964, 0, 0.7806], ["Rh", "2a", 0, 0, 0], ["Br", "2c", 0, 0, 0.5], ["Br", "4i", 0.3326, 0, 0.6803], ["Br", "4i", 0.337, 0, 0.2143]], "relaxed_in": "r²SCAN+U (U = 1 eV on Ce)", "starting_structure": "a calculated one from the Alexandria database"}, "values": {"sites": {"Ce1": {"Vzz_1e21_V_per_m2": null}, "Ce2": {"Vzz_1e21_V_per_m2": null}, "Rh": {"Vzz_1e21_V_per_m2": -17.8, "asymmetry": 0.45}, "Br1": {"Vzz_1e21_V_per_m2": -12.3, "asymmetry": 0.45, "Vzz_axis": "at 90° to its shortest bond (to Ce)", "isotope": "79Br", "quadrupole_coupling_size_MHz": 91.9, "highest_NQR_line_MHz": 47.5}, "Br2": {"Vzz_1e21_V_per_m2": 2.44, "asymmetry": 0.1, "Vzz_axis": "at 89° to its shortest bond (to Ce)", "isotope": "79Br", "quadrupole_coupling_size_MHz": 18.2, "highest_NQR_line_MHz": 9.11}, "Br3": {"Vzz_1e21_V_per_m2": 4.47, "asymmetry": 0.62, "Vzz_axis": "towards a neighbouring Ce", "isotope": "79Br", "quadrupole_coupling_size_MHz": 33.4, "highest_NQR_line_MHz": 17.7}}}, "ground_state": {"method": "r²SCAN+U", "program": "dft", "energy_above_hull_meV_per_atom": 29, "magnetic_order": "ferrimagnetic"}, "notes_on_the_results": {"notes": ["In 10²¹ V/m², Vzz comes out as +3.15 (asymmetry 0.92) at Ce1 and +5.71 (asymmetry 0.44) at Ce2. That isn't given as a value, since the f shell may be partly filled, and this calculation can't be relied on for which of its orbitals are filled.", "By Löwdin's projections, Br1's p orbital along the axis of Vzz holds 1.90 electrons, and the two across it 1.76 each on average; Br2's p orbital along the axis of Vzz holds 1.78 electrons, and the two across it 1.79 each on average; Br3's p orbital along the axis of Vzz holds 1.75 electrons, and the two across it 1.79 each on average. These counts move charge from anions to cations, so they compare only between sites with like neighbours, and to about 0.03 electron. In our tests an imbalance of under 0.2 electron followed the gradient poorly.", "At Rh, a coarser mesh of k-points may change the gradient by up to a quarter, or by 0.04 × 10²¹ V/m² where it is small.", "Where the asymmetry is near 1, Vzz's sign and axis say little.", "The remaining notes are on the crystal's structure and ground state.", "Relaxing the crystal in its magnetic order failed or led to another order, so its structure is not its own minimum.", "The electrons with a U may settle in several states, and this is the lowest that a search found in this cell.", "The crystal comes out as a metal with its U, which suits insulators: a U favours moments, and an order of charges or orbitals that would open a gap can be missed."]}, "run_times": {"this_property": ["r²SCAN+U single point with electric field gradients (10 atoms, 1,440 k-points, spin-polarised): 69 min on 32 vCPUs (Intel Xeon).", "r²SCAN+U single point with electric field gradients (10 atoms, 648 k-points, spin-polarised): 67 min on 16 vCPUs (Intel Xeon).", "r²SCAN+U single point (10 atoms, 360 k-points, spin-polarised): 16 min on 16 vCPUs (Intel Xeon).", "Together these used 59 vCPU-hours."]}}